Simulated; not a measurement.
{"material": "amorphous Nb₀.₈Hf₀.₂O₂.₄ on GaN", "family": "amorphous insulators on GaN and silicon carbide", "design": {"channel": "GaN", "host": "Nb", "guest": "Hf", "share": 0.2, "nitrogen": 0}, "what": "one periodic stack of amorphous Nb₀.₈Hf₀.₂O₂.₄ and GaN(0001), with two interfaces", "formula": "Ga120Hf6Nb24H18N120O81", "method": "Quenched from the melt with the learned potential PET-MAD, and partly relaxed in r²SCAN with the channel's inner planes held. The barriers use this stack's line-up, HSE06 edges for the channel, and dielectric-dependent PBE0 edges for the vibrating glass. The channel is two mirrored halves, whose backs are capped with hydrogen and face each other across a gap.", "check_against_measurements": {"summary": "Barriers for holes were compared with 18 photoemission values from three groups, mostly of simple oxides on GaN. A change of insulator within one group's values was 0.63 eV off, against 1.03 eV for predicting no change, but among the metal oxides alone it was hardly better than predicting no change. Barriers for electrons failed the same check (1.6 eV off, no better than no change), and oxynitrides, the interface's own dipole and the other properties are unchecked.", "properties": {"barrier for holes": {"bar": "missed, with an error in a change of 0.63 eV, where 0.5 was allowed and predicting no change gives 1.03", "least_change_taken_as_resolved": "0.65 eV"}}, "failed": {"barrier for electrons": "an error in a change of 1.63 eV, against a bar of 0.50 and 1.60 for predicting no change"}}, "known_limit": "Against 12 measured cases on GaN and SiC, ten of this method's conduction edges were within about 0.8 eV, as often high as low. MgO's was about 3 eV too low, and that of an oxide of Al and Ti 1.5 eV too high. So a change in the barrier for electrons between insulators was no better than predicting none.", "caveats": ["By our own rule, a cell is partly crystallised if its cations' strongest Bragg peak is over half a perfect crystal's. Glassy ones have 0.15 to 0.4 of it, and some lie between.", "The hybrid's gaps of these glasses can miss those of real films by about 2 eV either way. Silica's is 9.9 eV against a measured 8.9 (Afanas'ev and Stesmans, 2000), and MgO's barriers on GaN are 2.3 eV for holes and 0.1 for electrons, against a measured 1.2 and 2.8 (Supardan and colleagues, 2019)."], "quench_ps": 13.8, "partly_crystallised": false, "strongest_bragg_peak_of_the_cations": 0.266, "barriers_ev": {"electrons": 1.152, "holes": 0.832}, "r2scan_gap_at_one_k_point_ev": 1.67, "largest_force_left_ev_angstrom": 0.136, "structure_from_learned_potential": {"lattice_angstrom": [[9.567, 5.524, 0.0], [-9.567, 5.524, 0.0], [0.0, 0.0, 50.239]], "sites_fractional": [["Ga", 0.9974, 0.5042, 0.56], ["Ga", 0.1595, 0.8302, 0.5604], ["Ga", 0.9971, 0.0012, 0.5581], ["Ga", 0.1704, 0.3352, 0.5591], ["Ga", 0.3343, 0.6688, 0.5586], ["Ga", 0.3314, 0.1654, 0.557], ["Ga", 0.4981, 0.5016, 0.5578], ["Ga", 0.6632, 0.8386, 0.5549], ["Ga", 0.4975, 0.998, 0.5595], ["Ga", 0.6651, 0.3362, 0.5573], ["Ga", 0.8279, 0.6718, 0.5587], ["Ga", 0.832, 0.1663, 0.552], ["N", 0.1655, 0.6665, 0.5468], ["N", 0.3292, 0.9963, 0.547], ["N", 0.1645, 0.1671, 0.5456], ["N", 0.3321, 0.502, 0.5456], ["N", 0.4947, 0.8348, 0.5441], ["N", 0.498, 0.3331, 0.545], ["N", 0.6625, 0.6687, 0.5449], ["N", 0.8335, 0.0031, 0.5432], ["N", 0.6645, 0.168, 0.5462], ["N", 0.832, 0.5047, 0.5462], ["N", 0.9966, 0.8333, 0.5458], ["N", 0.001, 0.3366, 0.5476], ["Ga", 0.1671, 0.6673, 0.5075], ["Ga", 0.3322, 0.9985, 0.5074], ["Ga", 0.1662, 0.1666, 0.5068], ["Ga", 0.3337, 0.5009, 0.5068], ["Ga", 0.4985, 0.8332, 0.5061], ["Ga", 0.4995, 0.3335, 0.5064], ["Ga", 0.6664, 0.6662, 0.5064], ["Ga", 0.8339, 0.9993, 0.505], ["Ga", 0.6644, 0.1663, 0.5062], ["Ga", 0.8338, 0.5014, 0.5071], ["Ga", 0.9998, 0.833, 0.5071], ["Ga", 0.0024, 0.3359, 0.5067], ["N", 0.0, 0.5, 0.494], ["N", 0.1667, 0.8333, 0.494], ["N", 0.0, 0.0, 0.494], ["N", 0.1667, 0.3333, 0.494], ["N", 0.3333, 0.6667, 0.494], ["N", 0.3333, 0.1667, 0.494], ["N", 0.5, 0.5, 0.494], ["N", 0.6667, 0.8333, 0.494], ["N", 0.5, 0.0, 0.494], ["N", 0.6667, 0.3333, 0.494], ["N", 0.8333, 0.6667, 0.494], ["N", 0.8333, 0.1667, 0.494], ["Ga", 0.0, 0.5, 0.4551], ["Ga", 0.1667, 0.8333, 0.4551], ["Ga", 0.0, 0.0, 0.4551], ["Ga", 0.1667, 0.3333, 0.4551], ["Ga", 0.3333, 0.6667, 0.4551], ["Ga", 0.3333, 0.1667, 0.4551], ["Ga", 0.5, 0.5, 0.4551], ["Ga", 0.6667, 0.8333, 0.4551], ["Ga", 0.5, 0.0, 0.4551], ["Ga", 0.6667, 0.3333, 0.4551], ["Ga", 0.8333, 0.6667, 0.4551], ["Ga", 0.8333, 0.1667, 0.4551], ["N", 0.1667, 0.6667, 0.4423], ["N", 0.3333, 1.0, 0.4423], ["N", 0.1667, 0.1667, 0.4423], ["N", 0.3333, 0.5, 0.4423], ["N", 0.5, 0.8333, 0.4423], ["N", 0.5, 0.3333, 0.4423], ["N", 0.6667, 0.6667, 0.4423], ["N", 0.8333, 1.0, 0.4423], ["N", 0.6667, 0.1667, 0.4423], ["N", 0.8333, 0.5, 0.4423], ["N", 0.0, 0.8333, 0.4423], ["N", 1.0, 0.3333, 0.4423], ["Ga", 0.1667, 0.6667, 0.4034], ["Ga", 0.3333, 1.0, 0.4034], ["Ga", 0.1667, 0.1667, 0.4034], ["Ga", 0.3333, 0.5, 0.4034], ["Ga", 0.5, 0.8333, 0.4034], ["Ga", 0.5, 0.3333, 0.4034], ["Ga", 0.6667, 0.6667, 0.4034], ["Ga", 0.8333, 1.0, 0.4034], ["Ga", 0.6667, 0.1667, 0.4034], ["Ga", 0.8333, 0.5, 0.4034], ["Ga", 0.0, 0.8333, 0.4034], ["Ga", 1.0, 0.3333, 0.4034], ["N", 0.0, 0.5, 0.3907], ["N", 0.1667, 0.8333, 0.3907], ["N", 0.0, 0.0, 0.3907], ["N", 0.1667, 0.3333, 0.3907], ["N", 0.3333, 0.6667, 0.3907], ["N", 0.3333, 0.1667, 0.3907], ["N", 0.5, 0.5, 0.3907], ["N", 0.6667, 0.8333, 0.3907], ["N", 0.5, 0.0, 0.3907], ["N", 0.6667, 0.3333, 0.3907], ["N", 0.8333, 0.6667, 0.3907], ["N", 0.8333, 0.1667, 0.3907], ["Ga", 0.0, 0.5, 0.3517], ["Ga", 0.1667, 0.8333, 0.3517], ["Ga", 0.0, 0.0, 0.3517], ["Ga", 0.1667, 0.3333, 0.3517], ["Ga", 0.3333, 0.6667, 0.3517], ["Ga", 0.3333, 0.1667, 0.3517], ["Ga", 0.5, 0.5, 0.3517], ["Ga", 0.6667, 0.8333, 0.3517], ["Ga", 0.5, 0.0, 0.3517], ["Ga", 0.6667, 0.3333, 0.3517], ["Ga", 0.8333, 0.6667, 0.3517], ["Ga", 0.8333, 0.1667, 0.3517], ["N", 0.1667, 0.6667, 0.339], ["N", 0.3333, 1.0, 0.339], ["N", 0.1667, 0.1667, 0.339], ["N", 0.3333, 0.5, 0.339], ["N", 0.5, 0.8333, 0.339], ["N", 0.5, 0.3333, 0.339], ["N", 0.6667, 0.6667, 0.339], ["N", 0.8333, 1.0, 0.339], ["N", 0.6667, 0.1667, 0.339], ["N", 0.8333, 0.5, 0.339], ["N", 0.0, 0.8333, 0.339], ["N", 1.0, 0.3333, 0.339], ["H", 0.3333, 1.0, 0.3187], ["H", 0.1667, 0.1667, 0.3187], ["H", 0.3333, 0.5, 0.3187], ["H", 0.5, 0.8333, 0.3187], ["H", 0.6667, 0.6667, 0.3187], ["H", 0.6667, 0.1667, 0.3187], ["H", 0.8333, 0.5, 0.3187], ["H", 0.0, 0.8333, 0.3187], ["H", 1.0, 0.3333, 0.3187], ["Ga", 0.9982, 0.5034, 0.9983], ["Ga", 0.1663, 0.8319, 0.0012], ["Ga", 0.001, 0.0071, 0.0004], ["Ga", 0.1668, 0.3389, 0.0023], ["Ga", 0.336, 0.6708, 0.9983], ["Ga", 0.3298, 0.1629, 0.9984], ["Ga", 0.4981, 0.4975, 0.0016], ["Ga", 0.6645, 0.8362, 0.9985], ["Ga", 0.4968, 0.0026, 0.0011], ["Ga", 0.665, 0.3367, 0.0003], ["Ga", 0.8316, 0.6734, 0.9988], ["Ga", 0.8348, 0.17, 0.0003], ["N", 0.167, 0.6631, 0.0125], ["N", 0.3318, 0.0005, 0.0138], ["N", 0.1676, 0.1706, 0.0128], ["N", 0.3351, 0.5048, 0.0133], ["N", 0.5, 0.8363, 0.0125], ["N", 0.4954, 0.329, 0.013], ["N", 0.6636, 0.6694, 0.0123], ["N", 0.8305, 0.001, 0.0126], ["N", 0.6673, 0.1702, 0.012], ["N", 0.8326, 0.5064, 0.0118], ["N", 0.9987, 0.8373, 0.0123], ["N", 0.9981, 0.3383, 0.0132], ["Ga", 0.167, 0.6654, 0.0512], ["Ga", 0.3332, 0.0004, 0.0519], ["Ga", 0.1674, 0.1669, 0.0516], ["Ga", 0.3339, 0.5014, 0.0518], ["Ga", 0.4999, 0.8331, 0.0513], ["Ga", 0.4988, 0.3319, 0.0516], ["Ga", 0.6667, 0.6676, 0.0513], ["Ga", 0.8326, 0.9998, 0.0515], ["Ga", 0.6669, 0.1672, 0.0514], ["Ga", 0.8339, 0.5014, 0.0511], ["Ga", 0.9997, 0.8337, 0.0514], ["Ga", 0.9996, 0.3345, 0.0517], ["N", 0.0, 0.5, 0.0644], ["N", 0.1667, 0.8333, 0.0644], ["N", 0.0, 0.0, 0.0644], ["N", 0.1667, 0.3333, 0.0644], ["N", 0.3333, 0.6667, 0.0644], ["N", 0.3333, 0.1667, 0.0644], ["N", 0.5, 0.5, 0.0644], ["N", 0.6667, 0.8333, 0.0644], ["N", 0.5, 0.0, 0.0644], ["N", 0.6667, 0.3333, 0.0644], ["N", 0.8333, 0.6667, 0.0644], ["N", 0.8333, 0.1667, 0.0644], ["Ga", 0.0, 0.5, 0.1034], ["Ga", 0.1667, 0.8333, 0.1034], ["Ga", 0.0, 0.0, 0.1034], ["Ga", 0.1667, 0.3333, 0.1034], ["Ga", 0.3333, 0.6667, 0.1034], ["Ga", 0.3333, 0.1667, 0.1034], ["Ga", 0.5, 0.5, 0.1034], ["Ga", 0.6667, 0.8333, 0.1034], ["Ga", 0.5, 0.0, 0.1034], ["Ga", 0.6667, 0.3333, 0.1034], ["Ga", 0.8333, 0.6667, 0.1034], ["Ga", 0.8333, 0.1667, 0.1034], ["N", 0.1667, 0.6667, 0.1161], ["N", 0.3333, 1.0, 0.1161], ["N", 0.1667, 0.1667, 0.1161], ["N", 0.3333, 0.5, 0.1161], ["N", 0.5, 0.8333, 0.1161], ["N", 0.5, 0.3333, 0.1161], ["N", 0.6667, 0.6667, 0.1161], ["N", 0.8333, 1.0, 0.1161], ["N", 0.6667, 0.1667, 0.1161], ["N", 0.8333, 0.5, 0.1161], ["N", 0.0, 0.8333, 0.1161], ["N", 1.0, 0.3333, 0.1161], ["Ga", 0.1667, 0.6667, 0.1551], ["Ga", 0.3333, 1.0, 0.1551], ["Ga", 0.1667, 0.1667, 0.1551], ["Ga", 0.3333, 0.5, 0.1551], ["Ga", 0.5, 0.8333, 0.1551], ["Ga", 0.5, 0.3333, 0.1551], ["Ga", 0.6667, 0.6667, 0.1551], ["Ga", 0.8333, 1.0, 0.1551], ["Ga", 0.6667, 0.1667, 0.1551], ["Ga", 0.8333, 0.5, 0.1551], ["Ga", 0.0, 0.8333, 0.1551], ["Ga", 1.0, 0.3333, 0.1551], ["N", 0.0, 0.5, 0.1678], ["N", 0.1667, 0.8333, 0.1678], ["N", 0.0, 0.0, 0.1678], ["N", 0.1667, 0.3333, 0.1678], ["N", 0.3333, 0.6667, 0.1678], ["N", 0.3333, 0.1667, 0.1678], ["N", 0.5, 0.5, 0.1678], ["N", 0.6667, 0.8333, 0.1678], ["N", 0.5, 0.0, 0.1678], ["N", 0.6667, 0.3333, 0.1678], ["N", 0.8333, 0.6667, 0.1678], ["N", 0.8333, 0.1667, 0.1678], ["Ga", 0.0, 0.5, 0.2068], ["Ga", 0.1667, 0.8333, 0.2068], ["Ga", 0.0, 0.0, 0.2068], ["Ga", 0.1667, 0.3333, 0.2068], ["Ga", 0.3333, 0.6667, 0.2068], ["Ga", 0.3333, 0.1667, 0.2068], ["Ga", 0.5, 0.5, 0.2068], ["Ga", 0.6667, 0.8333, 0.2068], ["Ga", 0.5, 0.0, 0.2068], ["Ga", 0.6667, 0.3333, 0.2068], ["Ga", 0.8333, 0.6667, 0.2068], ["Ga", 0.8333, 0.1667, 0.2068], ["N", 0.1667, 0.6667, 0.2195], ["N", 0.3333, 1.0, 0.2195], ["N", 0.1667, 0.1667, 0.2195], ["N", 0.3333, 0.5, 0.2195], ["N", 0.5, 0.8333, 0.2195], ["N", 0.5, 0.3333, 0.2195], ["N", 0.6667, 0.6667, 0.2195], ["N", 0.8333, 1.0, 0.2195], ["N", 0.6667, 0.1667, 0.2195], ["N", 0.8333, 0.5, 0.2195], ["N", 0.0, 0.8333, 0.2195], ["N", 1.0, 0.3333, 0.2195], ["H", 0.3333, 1.0, 0.2398], ["H", 0.1667, 0.1667, 0.2398], ["H", 0.3333, 0.5, 0.2398], ["H", 0.5, 0.8333, 0.2398], ["H", 0.6667, 0.6667, 0.2398], ["H", 0.6667, 0.1667, 0.2398], ["H", 0.8333, 0.5, 0.2398], ["H", 0.0, 0.8333, 0.2398], ["H", 1.0, 0.3333, 0.2398], ["O", 0.5109, 0.9881, 0.5955], ["O", 0.7993, 0.5345, 0.9223], ["O", 0.9208, 0.947, 0.6463], ["Nb", 0.6585, 0.4775, 0.6161], ["O", 0.2665, 0.0492, 0.7852], ["Nb", 0.0208, 0.6557, 0.6217], ["O", 0.0156, 0.3643, 0.9221], ["O", 0.9905, 0.3745, 0.7711], ["O", 0.4897, 0.9959, 0.964], ["O", 0.5357, 0.5712, 0.9199], ["O", 0.1362, 0.0709, 0.838], ["O", 0.7478, 0.3254, 0.8352], ["Nb", 0.1915, 0.7993, 0.7389], ["O", 0.9846, 0.9373, 0.7713], ["O", 0.5021, 0.4807, 0.5943], ["O", 0.3725, 0.1739, 0.8612], ["Nb", 0.9591, 0.5061, 0.9248], ["Nb", 0.0969, 0.0173, 0.6619], ["O", 0.1278, 0.2149, 0.7544], ["O", 0.1241, 0.7696, 0.7789], ["O", 0.9762, 0.5068, 0.9615], ["O", 0.532, 0.809, 0.9005], ["O", 0.6737, 0.0477, 0.9204], ["O", 0.4358, 0.4385, 0.8743], ["O", 0.6691, 0.7162, 0.8629], ["O", 0.1159, 0.7989, 0.5962], ["O", 0.3739, 0.6727, 0.9618], ["O", 0.0487, 0.1471, 0.8037], ["Nb", 0.6205, 0.4563, 0.9382], ["O", 0.8823, 0.4195, 0.8876], ["O", 0.8259, 0.5554, 0.6363], ["O", 0.1203, 0.911, 0.7298], ["O", 0.0464, 0.8572, 0.8729], ["O", 0.6669, 0.8655, 0.961], ["Nb", 0.0021, 0.5596, 0.7782], ["O", 0.8705, 0.0744, 0.745], ["O", 0.3062, 0.1196, 0.9631], ["O", 0.1725, 0.3598, 0.9657], ["O", 0.2133, 0.3462, 0.5951], ["O", 0.2774, 0.019, 0.6689], ["Hf", 0.0328, 0.0381, 0.7364], ["O", 0.5249, 0.0449, 0.8126], ["O", 0.8357, 0.5288, 0.7769], ["O", 0.7987, 0.1238, 0.7986], ["O", 0.2064, 0.4097, 0.8282], ["O", 0.9875, 0.5175, 0.5963], ["Nb", 0.2377, 0.9858, 0.8611], ["O", 0.3158, 0.7206, 0.8075], ["Nb", 0.0128, 0.2193, 0.9413], ["O", 0.0343, 0.533, 0.8182], ["Nb", 0.2924, 0.7272, 0.8926], ["O", 0.1286, 0.602, 0.864], ["O", 0.9241, 0.0733, 0.9163], ["O", 0.1467, 0.6504, 0.6442], ["O", 0.3119, 0.5744, 0.9073], ["O", 0.9883, 0.0316, 0.9637], ["O", 0.3571, 0.8651, 0.9218], ["Hf", 0.3392, 0.914, 0.7952], ["O", 0.8733, 0.1963, 0.964], ["O", 0.3652, 0.8892, 0.7557], ["O", 0.3286, 0.8815, 0.8699], ["O", 0.1142, 0.6625, 0.9121], ["Nb", 0.2287, 0.5879, 0.8334], ["O", 0.5059, 0.3171, 0.9151], ["O", 0.93, 0.2469, 0.8456], ["O", 0.3801, 0.6622, 0.8604], ["O", 0.67, 0.8767, 0.5901], ["O", 0.2063, 0.8995, 0.8258], ["Nb", 0.7036, 0.1371, 0.8284], ["O", 0.6701, 0.353, 0.5943], ["Nb", 0.96, 0.195, 0.7733], ["O", 0.3695, 0.6884, 0.5952], ["O", 0.0733, 0.6053, 0.7409], ["Nb", 0.8785, 0.8073, 0.8553], ["Hf", 0.3434, 0.4996, 0.9426], ["O", 0.7757, 0.8157, 0.9088], ["Nb", 0.8829, 0.8668, 0.94], ["O", 0.1979, 0.1914, 0.6424], ["Hf", 0.7461, 0.9683, 0.8904], ["Nb", 0.3251, 0.3008, 0.6155], ["Nb", 0.4961, 0.8367, 0.6159], ["Nb", 0.3266, 0.2528, 0.8943], ["O", 0.4063, 0.8684, 0.646], ["O", 0.655, 0.3596, 0.964], ["O", 0.8062, 0.7054, 0.9627], ["Nb", 0.0953, 0.983, 0.8018], ["O", 0.8882, 0.9831, 0.8614], ["O", 0.502, 0.3794, 0.6379], ["O", 0.7874, 0.6746, 0.5962], ["O", 0.1672, 0.2452, 0.8747], ["O", 0.6205, 0.8002, 0.6354], ["O", 0.0405, 0.8755, 0.9288], ["Hf", 0.2481, 0.9583, 0.9403], ["Nb", 0.5427, 0.903, 0.9399], ["O", 0.9219, 0.8238, 0.8204], ["O", 0.0548, 0.0533, 0.6946], ["Nb", 0.2456, 0.8369, 0.6655], ["O", 0.2456, 0.7857, 0.7], ["O", 0.2569, 0.0584, 0.9024], ["Nb", 0.0793, 0.2201, 0.8422], ["O", 0.1678, 0.8113, 0.9661], ["O", 0.3345, 0.1745, 0.5941], ["O", 0.8489, 0.6036, 0.8544], ["O", 0.4874, 0.4749, 0.9648], ["Hf", 0.8037, 0.8525, 0.6147], ["O", 0.2424, 0.299, 0.923], ["Nb", 0.5083, 0.6209, 0.884], ["O", 0.066, 0.8218, 0.651], ["O", 0.6726, 0.0297, 0.8586], ["O", 0.9578, 0.988, 0.5928], ["Nb", 0.9042, 0.4761, 0.8531]]}, "structure_after_r2scan": {"lattice_angstrom": [[9.567, 5.524, 0.0], [-9.567, 5.524, 0.0], [0.0, 0.0, 50.239]], "sites_fractional": [["Ga", 0.9988, 0.5023, 0.5601], ["Ga", 0.1605, 0.8286, 0.5609], ["Ga", 0.9994, 0.0008, 0.5582], ["Ga", 0.1724, 0.3339, 0.5601], ["Ga", 0.3362, 0.6676, 0.5589], ["Ga", 0.3331, 0.1646, 0.5574], ["Ga", 0.4996, 0.5005, 0.5584], ["Ga", 0.6657, 0.8394, 0.5558], ["Ga", 0.4985, 0.9966, 0.5602], ["Ga", 0.6663, 0.3351, 0.5577], ["Ga", 0.8294, 0.6706, 0.5589], ["Ga", 0.833, 0.1644, 0.5529], ["N", 0.1673, 0.6655, 0.5469], ["N", 0.3303, 0.9952, 0.5471], ["N", 0.1671, 0.167, 0.5457], ["N", 0.3335, 0.5005, 0.5459], ["N", 0.497, 0.8342, 0.5445], ["N", 0.4997, 0.3324, 0.5451], ["N", 0.6639, 0.6689, 0.5453], ["N", 0.8355, 0.0024, 0.5433], ["N", 0.6655, 0.1667, 0.5464], ["N", 0.8332, 0.5038, 0.5462], ["N", 0.9983, 0.8322, 0.5459], ["N", 0.0025, 0.3348, 0.5477], ["Ga", 0.1674, 0.6673, 0.5077], ["Ga", 0.3324, 0.9984, 0.5076], ["Ga", 0.1666, 0.1668, 0.507], ["Ga", 0.3337, 0.5006, 0.5071], ["Ga", 0.4989, 0.8332, 0.5065], ["Ga", 0.4997, 0.3334, 0.5066], ["Ga", 0.6664, 0.6665, 0.5067], ["Ga", 0.834, 0.9993, 0.5053], ["Ga", 0.6646, 0.1661, 0.5065], ["Ga", 0.8338, 0.5014, 0.5072], ["Ga", 0.0, 0.8328, 0.5072], ["Ga", 0.0025, 0.3354, 0.507], ["N", 0.0, 0.5, 0.494], ["N", 0.1667, 0.8333, 0.494], ["N", 0.0, 0.0, 0.494], ["N", 0.1667, 0.3333, 0.494], ["N", 0.3333, 0.6667, 0.494], ["N", 0.3333, 0.1667, 0.494], ["N", 0.5, 0.5, 0.494], ["N", 0.6667, 0.8333, 0.494], ["N", 0.5, 0.0, 0.494], ["N", 0.6667, 0.3333, 0.494], ["N", 0.8333, 0.6667, 0.494], ["N", 0.8333, 0.1667, 0.494], ["Ga", 0.0, 0.5, 0.4551], ["Ga", 0.1667, 0.8333, 0.4551], ["Ga", 0.0, 0.0, 0.4551], ["Ga", 0.1667, 0.3333, 0.4551], ["Ga", 0.3333, 0.6667, 0.4551], ["Ga", 0.3333, 0.1667, 0.4551], ["Ga", 0.5, 0.5, 0.4551], ["Ga", 0.6667, 0.8333, 0.4551], ["Ga", 0.5, 0.0, 0.4551], ["Ga", 0.6667, 0.3333, 0.4551], ["Ga", 0.8333, 0.6667, 0.4551], ["Ga", 0.8333, 0.1667, 0.4551], ["N", 0.1667, 0.6667, 0.4423], ["N", 0.3333, 1.0, 0.4423], ["N", 0.1667, 0.1667, 0.4423], ["N", 0.3333, 0.5, 0.4423], ["N", 0.5, 0.8333, 0.4423], ["N", 0.5, 0.3333, 0.4423], ["N", 0.6667, 0.6667, 0.4423], ["N", 0.8333, 1.0, 0.4423], ["N", 0.6667, 0.1667, 0.4423], ["N", 0.8333, 0.5, 0.4423], ["N", 0.0, 0.8333, 0.4423], ["N", 1.0, 0.3333, 0.4423], ["Ga", 0.1667, 0.6667, 0.4034], ["Ga", 0.3333, 1.0, 0.4034], ["Ga", 0.1667, 0.1667, 0.4034], ["Ga", 0.3333, 0.5, 0.4034], ["Ga", 0.5, 0.8333, 0.4034], ["Ga", 0.5, 0.3333, 0.4034], ["Ga", 0.6667, 0.6667, 0.4034], ["Ga", 0.8333, 1.0, 0.4034], ["Ga", 0.6667, 0.1667, 0.4034], ["Ga", 0.8333, 0.5, 0.4034], ["Ga", 0.0, 0.8333, 0.4034], ["Ga", 1.0, 0.3333, 0.4034], ["N", 0.0, 0.5, 0.3907], ["N", 0.1667, 0.8333, 0.3907], ["N", 0.0, 0.0, 0.3907], ["N", 0.1667, 0.3333, 0.3907], ["N", 0.3333, 0.6667, 0.3907], ["N", 0.3333, 0.1667, 0.3907], ["N", 0.5, 0.5, 0.3907], ["N", 0.6667, 0.8333, 0.3907], ["N", 0.5, 0.0, 0.3907], ["N", 0.6667, 0.3333, 0.3907], ["N", 0.8333, 0.6667, 0.3907], ["N", 0.8333, 0.1667, 0.3907], ["Ga", 0.0, 0.5, 0.3517], ["Ga", 0.1667, 0.8333, 0.3517], ["Ga", 0.0, 0.0, 0.3517], ["Ga", 0.1667, 0.3333, 0.3517], ["Ga", 0.3333, 0.6667, 0.3517], ["Ga", 0.3333, 0.1667, 0.3517], ["Ga", 0.5, 0.5, 0.3517], ["Ga", 0.6667, 0.8333, 0.3517], ["Ga", 0.5, 0.0, 0.3517], ["Ga", 0.6667, 0.3333, 0.3517], ["Ga", 0.8333, 0.6667, 0.3517], ["Ga", 0.8333, 0.1667, 0.3517], ["N", 0.1667, 0.6667, 0.339], ["N", 0.3333, 1.0, 0.339], ["N", 0.1667, 0.1667, 0.339], ["N", 0.3333, 0.5, 0.339], ["N", 0.5, 0.8333, 0.339], ["N", 0.5, 0.3333, 0.339], ["N", 0.6667, 0.6667, 0.339], ["N", 0.8333, 1.0, 0.339], ["N", 0.6667, 0.1667, 0.339], ["N", 0.8333, 0.5, 0.339], ["N", 0.0, 0.8333, 0.339], ["N", 1.0, 0.3333, 0.339], ["H", 0.3333, 1.0, 0.3187], ["H", 0.1667, 0.1667, 0.3187], ["H", 0.3333, 0.5, 0.3187], ["H", 0.5, 0.8333, 0.3187], ["H", 0.6667, 0.6667, 0.3187], ["H", 0.6667, 0.1667, 0.3187], ["H", 0.8333, 0.5, 0.3187], ["H", 0.0, 0.8333, 0.3187], ["H", 1.0, 0.3333, 0.3187], ["Ga", 0.9989, 0.5001, 0.9987], ["Ga", 0.1691, 0.8291, 0.0015], ["Ga", 0.0027, 0.0022, 0.0003], ["Ga", 0.1685, 0.3353, 0.0028], ["Ga", 0.3358, 0.6658, 0.9983], ["Ga", 0.3319, 0.1605, 0.9988], ["Ga", 0.5003, 0.495, 0.0017], ["Ga", 0.6653, 0.8332, 0.9986], ["Ga", 0.4974, 0.9987, 0.9993], ["Ga", 0.6661, 0.334, 0.0005], ["Ga", 0.8341, 0.672, 0.9985], ["Ga", 0.8372, 0.167, 0.0004], ["N", 0.1674, 0.6592, 0.0128], ["N", 0.3351, 0.9981, 0.0138], ["N", 0.1687, 0.1668, 0.013], ["N", 0.3368, 0.5014, 0.0135], ["N", 0.5003, 0.8338, 0.0121], ["N", 0.4974, 0.3271, 0.0134], ["N", 0.6659, 0.6675, 0.0121], ["N", 0.8325, 0.9977, 0.0126], ["N", 0.6681, 0.1661, 0.0114], ["N", 0.8339, 0.5044, 0.0118], ["N", 0.0016, 0.8343, 0.0124], ["N", 0.9998, 0.3355, 0.0132], ["Ga", 0.167, 0.6648, 0.0513], ["Ga", 0.334, 0.0002, 0.0518], ["Ga", 0.1675, 0.1663, 0.0517], ["Ga", 0.3341, 0.5012, 0.0519], ["Ga", 0.4997, 0.8333, 0.051], ["Ga", 0.4989, 0.3317, 0.0517], ["Ga", 0.667, 0.6674, 0.0512], ["Ga", 0.8329, 0.9993, 0.0514], ["Ga", 0.6664, 0.1661, 0.0511], ["Ga", 0.834, 0.5014, 0.051], ["Ga", 0.0, 0.8333, 0.0513], ["Ga", 0.9998, 0.3343, 0.0518], ["N", 0.0, 0.5, 0.0644], ["N", 0.1667, 0.8333, 0.0644], ["N", 0.0, 0.0, 0.0644], ["N", 0.1667, 0.3333, 0.0644], ["N", 0.3333, 0.6667, 0.0644], ["N", 0.3333, 0.1667, 0.0644], ["N", 0.5, 0.5, 0.0644], ["N", 0.6667, 0.8333, 0.0644], ["N", 0.5, 0.0, 0.0644], ["N", 0.6667, 0.3333, 0.0644], ["N", 0.8333, 0.6667, 0.0644], ["N", 0.8333, 0.1667, 0.0644], ["Ga", 0.0, 0.5, 0.1034], ["Ga", 0.1667, 0.8333, 0.1034], ["Ga", 0.0, 0.0, 0.1034], ["Ga", 0.1667, 0.3333, 0.1034], ["Ga", 0.3333, 0.6667, 0.1034], ["Ga", 0.3333, 0.1667, 0.1034], ["Ga", 0.5, 0.5, 0.1034], ["Ga", 0.6667, 0.8333, 0.1034], ["Ga", 0.5, 0.0, 0.1034], ["Ga", 0.6667, 0.3333, 0.1034], ["Ga", 0.8333, 0.6667, 0.1034], ["Ga", 0.8333, 0.1667, 0.1034], ["N", 0.1667, 0.6667, 0.1161], ["N", 0.3333, 1.0, 0.1161], ["N", 0.1667, 0.1667, 0.1161], ["N", 0.3333, 0.5, 0.1161], ["N", 0.5, 0.8333, 0.1161], ["N", 0.5, 0.3333, 0.1161], ["N", 0.6667, 0.6667, 0.1161], ["N", 0.8333, 1.0, 0.1161], ["N", 0.6667, 0.1667, 0.1161], ["N", 0.8333, 0.5, 0.1161], ["N", 0.0, 0.8333, 0.1161], ["N", 1.0, 0.3333, 0.1161], ["Ga", 0.1667, 0.6667, 0.1551], ["Ga", 0.3333, 1.0, 0.1551], ["Ga", 0.1667, 0.1667, 0.1551], ["Ga", 0.3333, 0.5, 0.1551], ["Ga", 0.5, 0.8333, 0.1551], ["Ga", 0.5, 0.3333, 0.1551], ["Ga", 0.6667, 0.6667, 0.1551], ["Ga", 0.8333, 1.0, 0.1551], ["Ga", 0.6667, 0.1667, 0.1551], ["Ga", 0.8333, 0.5, 0.1551], ["Ga", 0.0, 0.8333, 0.1551], ["Ga", 1.0, 0.3333, 0.1551], ["N", 0.0, 0.5, 0.1678], ["N", 0.1667, 0.8333, 0.1678], ["N", 0.0, 0.0, 0.1678], ["N", 0.1667, 0.3333, 0.1678], ["N", 0.3333, 0.6667, 0.1678], ["N", 0.3333, 0.1667, 0.1678], ["N", 0.5, 0.5, 0.1678], ["N", 0.6667, 0.8333, 0.1678], ["N", 0.5, 0.0, 0.1678], ["N", 0.6667, 0.3333, 0.1678], ["N", 0.8333, 0.6667, 0.1678], ["N", 0.8333, 0.1667, 0.1678], ["Ga", 0.0, 0.5, 0.2068], ["Ga", 0.1667, 0.8333, 0.2068], ["Ga", 0.0, 0.0, 0.2068], ["Ga", 0.1667, 0.3333, 0.2068], ["Ga", 0.3333, 0.6667, 0.2068], ["Ga", 0.3333, 0.1667, 0.2068], ["Ga", 0.5, 0.5, 0.2068], ["Ga", 0.6667, 0.8333, 0.2068], ["Ga", 0.5, 0.0, 0.2068], ["Ga", 0.6667, 0.3333, 0.2068], ["Ga", 0.8333, 0.6667, 0.2068], ["Ga", 0.8333, 0.1667, 0.2068], ["N", 0.1667, 0.6667, 0.2195], ["N", 0.3333, 1.0, 0.2195], ["N", 0.1667, 0.1667, 0.2195], ["N", 0.3333, 0.5, 0.2195], ["N", 0.5, 0.8333, 0.2195], ["N", 0.5, 0.3333, 0.2195], ["N", 0.6667, 0.6667, 0.2195], ["N", 0.8333, 1.0, 0.2195], ["N", 0.6667, 0.1667, 0.2195], ["N", 0.8333, 0.5, 0.2195], ["N", 0.0, 0.8333, 0.2195], ["N", 1.0, 0.3333, 0.2195], ["H", 0.3333, 1.0, 0.2398], ["H", 0.1667, 0.1667, 0.2398], ["H", 0.3333, 0.5, 0.2398], ["H", 0.5, 0.8333, 0.2398], ["H", 0.6667, 0.6667, 0.2398], ["H", 0.6667, 0.1667, 0.2398], ["H", 0.8333, 0.5, 0.2398], ["H", 0.0, 0.8333, 0.2398], ["H", 1.0, 0.3333, 0.2398], ["O", 0.5067, 0.9814, 0.5961], ["O", 0.8029, 0.5212, 0.9225], ["O", 0.9277, 0.9348, 0.6467], ["Nb", 0.6603, 0.4745, 0.6162], ["O", 0.2651, 0.0146, 0.7851], ["Nb", 0.0245, 0.648, 0.6218], ["O", 0.0213, 0.3482, 0.9227], ["O", 0.994, 0.3401, 0.7719], ["O", 0.4853, 0.985, 0.9617], ["O", 0.5418, 0.5569, 0.9198], ["O", 0.1516, 0.0516, 0.8371], ["O", 0.7418, 0.2973, 0.8362], ["Nb", 0.1893, 0.7648, 0.7392], ["O", 0.979, 0.9013, 0.7725], ["O", 0.5059, 0.4784, 0.5946], ["O", 0.3816, 0.1556, 0.8618], ["Nb", 0.9556, 0.4836, 0.9251], ["Nb", 0.1044, 0.0035, 0.6625], ["O", 0.1245, 0.1744, 0.7555], ["O", 0.1224, 0.7346, 0.7791], ["O", 0.9773, 0.4937, 0.9617], ["O", 0.5686, 0.7967, 0.9027], ["O", 0.687, 0.0422, 0.9189], ["O", 0.4412, 0.4217, 0.8753], ["O", 0.6725, 0.6985, 0.8624], ["O", 0.1175, 0.7937, 0.5966], ["O", 0.3697, 0.6515, 0.9626], ["O", 0.0404, 0.1107, 0.8047], ["Nb", 0.6224, 0.4439, 0.9377], ["O", 0.8768, 0.3897, 0.8885], ["O", 0.8293, 0.5527, 0.6358], ["O", 0.1108, 0.8708, 0.7305], ["O", 0.06, 0.8469, 0.8741], ["O", 0.663, 0.8582, 0.9614], ["Nb", 0.0028, 0.5241, 0.7784], ["O", 0.8662, 0.0373, 0.7457], ["O", 0.3177, 0.1161, 0.9637], ["O", 0.1795, 0.3445, 0.9661], ["O", 0.2145, 0.3401, 0.5958], ["O", 0.282, 0.002, 0.6704], ["Hf", 0.0268, 0.0009, 0.7371], ["O", 0.5215, 0.0139, 0.8135], ["O", 0.8348, 0.4883, 0.7774], ["O", 0.7966, 0.0949, 0.7993], ["O", 0.2038, 0.3783, 0.8291], ["O", 0.9894, 0.5099, 0.5963], ["Nb", 0.247, 0.9683, 0.8604], ["O", 0.3148, 0.6853, 0.8072], ["Nb", 0.0222, 0.2053, 0.9421], ["O", 0.0335, 0.5033, 0.8187], ["Nb", 0.2768, 0.6987, 0.8916], ["O", 0.123, 0.5688, 0.8644], ["O", 0.9333, 0.0538, 0.9172], ["O", 0.1503, 0.6371, 0.6436], ["O", 0.3239, 0.5698, 0.9078], ["O", 0.0002, 0.0214, 0.9635], ["O", 0.3635, 0.839, 0.9206], ["Hf", 0.3399, 0.8804, 0.7953], ["O", 0.8826, 0.1839, 0.9645], ["O", 0.3638, 0.8568, 0.7556], ["O", 0.3321, 0.8581, 0.87], ["O", 0.1074, 0.6417, 0.9121], ["Nb", 0.2245, 0.5535, 0.8332], ["O", 0.5104, 0.2998, 0.9155], ["O", 0.9294, 0.2262, 0.8462], ["O", 0.3778, 0.6416, 0.8609], ["O", 0.6817, 0.89, 0.5906], ["O", 0.2099, 0.8692, 0.8262], ["Nb", 0.7015, 0.1111, 0.8287], ["O", 0.6734, 0.3502, 0.5946], ["Nb", 0.9561, 0.1584, 0.7741], ["O", 0.3747, 0.6827, 0.5952], ["O", 0.0746, 0.5704, 0.7409], ["Nb", 0.8838, 0.7843, 0.8582], ["Hf", 0.35, 0.4877, 0.9427], ["O", 0.817, 0.8058, 0.904], ["Nb", 0.9109, 0.8609, 0.9376], ["O", 0.206, 0.1797, 0.6429], ["Hf", 0.7631, 0.956, 0.8901], ["Nb", 0.3277, 0.2951, 0.6162], ["Nb", 0.502, 0.8311, 0.6157], ["Nb", 0.3311, 0.2345, 0.8947], ["O", 0.414, 0.855, 0.6465], ["O", 0.6583, 0.3517, 0.9644], ["O", 0.822, 0.7083, 0.9624], ["Nb", 0.0968, 0.9519, 0.8021], ["O", 0.9056, 0.9744, 0.8602], ["O", 0.5051, 0.3752, 0.6381], ["O", 0.7896, 0.6729, 0.5961], ["O", 0.1688, 0.218, 0.8746], ["O", 0.6231, 0.785, 0.6343], ["O", 0.0685, 0.8671, 0.9298], ["Hf", 0.2816, 0.9565, 0.9418], ["Nb", 0.5537, 0.8948, 0.9374], ["O", 0.9295, 0.8002, 0.8234], ["O", 0.0605, 0.0323, 0.6954], ["Nb", 0.2512, 0.8202, 0.6659], ["O", 0.2466, 0.7605, 0.6997], ["O", 0.2738, 0.0461, 0.9036], ["Nb", 0.0682, 0.1806, 0.8433], ["O", 0.1868, 0.8084, 0.9668], ["O", 0.34, 0.1714, 0.5944], ["O", 0.8586, 0.5836, 0.8571], ["O", 0.4946, 0.4685, 0.9651], ["Hf", 0.8111, 0.8511, 0.6148], ["O", 0.2474, 0.2858, 0.923], ["Nb", 0.5095, 0.6058, 0.8831], ["O", 0.0726, 0.8092, 0.6517], ["O", 0.6773, 0.0065, 0.8588], ["O", 0.9655, 0.9888, 0.593], ["Nb", 0.9012, 0.4461, 0.854]]}, "definitions": "The barrier for holes is the channel's valence edge less the insulator's, and that for electrons is the insulator's conduction edge less the channel's. By our own rule, the glass's valence edge passes over one filled level for every 20 anions, which in oxides usually puts it 0.2 to 0.7 eV under the highest, and with nitrogen can put it further. Its conduction edge passes over up to as many empty levels that are spread over fewer than ten atoms.", "run_times": ["r²SCAN and HSE06 on the channel's crystal (4 atoms): 11 s on 16 vCPUs (Intel Xeon).", "melt, quench and vibrations of the glass with PET-MAD, 6 runs (102 atoms): 2,470 to 2,648 s each on 4 vCPUs (AMD EPYC).", "r²SCAN relaxation of the glass in the DFT code, 6 runs (102 atoms): 309 to 752 s each on 16 vCPUs (AMD EPYC, Intel Xeon).", "levels of the glass in the DFT code, once with HSE06 and twice with dielectric-dependent PBE0, 6 runs (102 atoms): 361 to 757 s each on 16 vCPUs (AMD EPYC, Intel Xeon).", "melt and quench of the insulator on the channel with PET-MAD, 10 runs (279 atoms): 1,127 to 3,699 s each on 16 vCPUs (AMD EPYC).", "r²SCAN relaxation of the stack in the DFT code, 10 runs (369 atoms): 445 to 781 s each on 16 vCPUs (AMD EPYC, Intel Xeon)."]}